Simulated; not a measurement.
{"formula": "SrPtN", "space_group": "P4_2/mmc", "property": "Bader charges", "method": {"name": "r²SCAN, with Bader's analysis of the density", "program": "our DFT code", "known_error": "In our tests on over 100 crystals, our DFT code's and VASP's mean charges of an element differed by 0.01 e in the median, and by about 0.3 e at most, in perchlorates, where our DFT code's match a calculation with all the electrons."}, "notes": ["A Bader charge is not an oxidation state: in a salt it's usually smaller, and in an alloy it also counts how the atoms share the space.", "Our own script averages the atoms' charges, and gives any maximum of the density on a bond between two like atoms of a non-metal or metalloid to those atoms.", "Electrons between the atoms, as in an electride, count as an atom's unless the density has a maximum there.", "The values leave out spin–orbit coupling."], "values": {"mean_charges_e": {"Sr": 1.48, "Pt": -0.19, "N": -1.29}, "mean_basin_volumes_Å3": {"Sr": 17.4, "Pt": 26.2, "N": 12.8}}, "structure": {"cell": {"a": 3.83, "c": 7.683}, "sites": [["Sr", "2e", 0, 0, 0.25], ["Pt", "2b", 0.5, 0.5, 0], ["N", "2c", 0, 0.5, 0]], "relaxed_in": "r²SCAN", "starting_structure": "a calculated one from the Alexandria database"}, "ground_state": {"method": "r²SCAN", "program": "our DFT code", "energy_above_hull_meV_per_atom": 0, "magnetic_order": "none"}, "run_times": {"this_property": ["Our DFT code, r²SCAN single point with Bader charges (6 atoms, 810 k-points): 16 s on 4 vCPUs (AMD EPYC)."]}}